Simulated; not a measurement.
{"formula": "ZnO0.964Se0.036", "space_group": "P6_3mc", "property": "random alloy", "of": {"alloy": "ZnO1-xSex", "x": 0.036}, "method": {"name": "r²SCAN on a special quasirandom cell of 112 atoms, at 0 K and without the entropy of mixing; the gap is HSE06's without spin–orbit coupling, self-consistent on one k-point, plus what a dense mesh adds in the end members, and with degenerate band edges averaged", "program": "The DFT code, and icet 4.0 for the arrangement", "known_error": "In our tests on 31 oxides and halides of Zn, Cd, Ga, In, Ge, Sn or Sb, HSE06's gap was nearly always narrower than the measured one, by 0.55 eV on average."}, "notes": ["In our tests two codes' mixing energies differed by up to 1.3 meV per atom, which here would be 0.08 eV in the interaction parameter.", "The cell holds only 2 Se atoms, so it is a rough stand-in for a random alloy.", "The distances are means over each shared site's 4 nearest atoms.", "The formation energy is relative to hcp Zn, O₂ molecules and trigonal Se.", "Our list of phases has no other structure of this formula, so none was compared."], "caution": "Some of these results are doubtful; see the notes after them.", "structure": {"cell": {"a": 3.259, "c": 5.255}, "sites": [["Zn", "2b", "1/3", "2/3", 0], [{"O": 0.964, "Se": 0.036}, "2b", "1/3", "2/3", 0.3793]], "relaxed_in": "r²SCAN", "starting_structure": "one between the relaxed ZnO and ZnSe, both begun in the structure of ZnO, which is a measured one from the Crystallography Open Database"}, "values": {"band_gap_eV": 2.27, "band_gap_with_spin_orbit_eV": null, "gap_type": null, "bowing_at_this_x_eV": null, "end_members_gaps_in_this_structure_eV": {"ZnO": 2.53, "ZnSe": 2.46}, "mixing_energy_meV_per_atom": 20.0, "interaction_parameter_eV_per_shared_site": 1.161, "formation_energy_eV_per_atom": -1.588, "density_g_per_cm3": 5.75, "volume_Å3_per_atom": 12.08, "volume_above_vegards_law_percent": -0.3, "mean_nearest_neighbour_distances_Å": {"Zn–O": 1.98, "Zn–Se": 2.35}}, "ground_state": {"method": "r²SCAN", "program": "dft", "energy_above_hull_meV_per_atom": 20}, "notes_on_the_results": {"notes": ["The valence top has only 37% of its weight at Γ, unlike an end member's, so the gap counts as neither direct nor indirect. It may be narrower in a larger cell.", "The gap with spin–orbit coupling has no value, since the valence top's levels lie 0.04 eV apart in this cell, and the coupling moves them differently. Taken as it stands, the coupling's change of −0.02 eV would give 2.25 eV.", "The bowing has no value, since a band edge is unlike the end members'. Taken as they stand, the gaps would give 7.50 eV.", "The structure is the supercell's average, in ZnO's symmetry, and the atoms lie up to 0.42 Å from its sites. A learned potential took the relaxation's first steps, and DFT finished it."]}, "run_times": {"this_property": ["r²SCAN single point, 6 runs (4 atoms): from 5 s (1,008 k-points) to 13 s (224 k-points) on 4 vCPUs, summing to 46 s.", "r²SCAN relaxation, 2 runs (4 atoms, 4 steps): 5 s (245 k-points) and 8 s (144 k-points) on 4 vCPUs.", "r²SCAN relaxation (112 atoms, 2×2×2 k-mesh, 4 steps): 1.7 min on 16 vCPUs (AMD EPYC).", "r²SCAN single point with band energies, 6 runs (4 atoms): from 4 s (245 k-points, bands at 3 k-points) to 9 s (144 k-points, bands at 74 k-points) on 4 vCPUs, summing to 35 s.", "r²SCAN single point with band energies (112 atoms, 1 k-point, bands at 1 k-point): 17 s on 16 vCPUs (AMD EPYC).", "The learned potential PET-MAD, first guess at the structure, which DFT may not use (4 atoms): 13 s on 4 vCPUs (AMD EPYC).", "The learned potential PET-MAD, relaxations of the shaken end members, with the choice of their supercell (112 atoms): 51 s on 4 vCPUs (AMD EPYC).", "HSE06 single point with band energies, 4 runs (4 atoms, bands at 1 k-point): from 8 s (28 k-points) to 23 s (144 k-points) on 16 vCPUs (AMD EPYC), summing to 59 s.", "icet and the learned potential PET-MAD, search for a special quasirandom structure, and its relaxation to start DFT from (112 atoms): 46 s on 4 vCPUs (AMD EPYC).", "r²SCAN+SOC single point with band energies, 2 runs (4 atoms, 28 k-points, bands at 1 k-point): 7 to 10 s each on 4 vCPUs (AMD EPYC).", "r²SCAN+SOC single point with band energies (112 atoms, 1 k-point, bands at 1 k-point): 72 s on 16 vCPUs (AMD EPYC).", "HSE06 single point with unfolded bands (112 atoms, 1 k-point, bands at 1 k-point): 14 min on 16 vCPUs (AMD EPYC).", "Together these used 5.1 vCPU-hours.", "Its runs, timed or not, include those on its pure end members."]}}